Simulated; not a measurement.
{"formula": "K2NbO2F3", "space_group": "Pnma", "property": "band gap", "method": {"name": "HSE06, without phonons or spin–orbit coupling, but for the values that name the coupling", "program": "dft"}, "notes": ["Coordinates of k are in the reciprocal axes of the conventional cell."], "structure": {"cell": {"a": 7.607, "b": 5.682, "c": 11.902}, "sites": [["K", "4c", 0.016, 0.25, 0.24], ["K", "4c", 0.1444, 0.25, 0.5824], ["Nb", "4c", 0.1398, 0.25, 0.9347], ["O", "4a", 0, 0, 0], ["O", "4c", 0.0473, 0.25, 0.7986], ["F", "4c", 0.2812, 0.25, 0.0947], ["F", "8d", 0.1712, 0.5127, 0.3988]], "relaxed_in": "r²SCAN", "starting_structure": "a measured one from the Crystallography Open Database"}, "values": {"band_gap_eV": 4.75, "gap_type": "direct", "valence_top_at": "zone-boundary point k = (0.5, 0, 0.5)", "conduction_bottom_at": "zone-boundary point k = (0.5, 0, 0.5)", "least_direct_gap_eV": 4.75, "band_gap_with_spin_orbit_eV": 4.75}, "ground_state": {"method": "r²SCAN", "program": "dft", "energy_above_hull_meV_per_atom": 0, "band_gap_eV": 3.67, "magnetic_order": "none"}, "notes_on_the_results": {"notes": ["The valence bands are as high at Γ, to within 0.01 eV.", "Spin–orbit coupling doesn't change the gap in r²SCAN on this structure, and so is taken not to change HSE06's.", "The remaining notes are on the crystal's structure and ground state.", "The crystal's relaxation began in space group Pna2_1 with 32 atoms in the primitive cell, and ended within 0.03 Å of the higher symmetry of space group Pnma."], "on_the_method": {"known_error": "In our tests on 35 oxides of early transition metals to which it gave over 4 eV, HSE06's gap was always wider than the measured one, mostly an edge of absorption, by 1.0 eV on average."}}, "run_times": {"this_property": ["HSE06 single point with band energies (32 atoms, 18 k-points, bands at 8 k-points): 61 s on 16 vCPUs (AMD EPYC).", "r²SCAN+SOC single point with band energies (32 atoms, 16 k-points, with a search for the band edges over many further k-points): 38 s on 16 vCPUs (AMD EPYC).", "Together these used 26 vCPU-minutes.", "Of these, the runs added for a study of the band edges with spin–orbit coupling (methods run: r²SCAN+SOC) used 10 vCPU-minutes.", "A calculation may also rest on runs that weren't added for it."]}}